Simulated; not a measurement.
{"title": "GeCl₄(g) → GeCl₃* + Cl*, at two neighbouring top atoms (bare Si and bare Si) on otherwise H-covered Si(111)", "sort": "dissociative adsorption", "process": "epitaxy on Si from the vapour, or its doping, pretreatment or contamination", "equation": "GeCl₄(g) → GeCl₃* + Cl*", "surface": "H-covered Si(111): unreconstructed. Each dangling bond bears H, except at the reacting site. The site is two neighbouring top atoms (Si and Si), which are bare. What it costs to uncover a site isn't counted. In the equation, * marks a group on the surface.", "molecules": ["germanium tetrachloride"], "series": [{"series": "dissociative adsorption, as the face changes (reaction: GeCl₄(g) → GeCl₃* + Cl*; crystal: Si; cover of the other sites: H)", "what_changes": "the face", "here": "(111), at two neighbouring top atoms (bare Si and bare Si)"}, {"series": "dissociative adsorption, as the reaction changes (crystal: Si; face: (111); cover of the other sites: H; at two neighbouring top atoms (bare Si and bare Si))", "what_changes": "the reaction", "here": "GeCl₄(g) → GeCl₃* + Cl*"}], "method": {"slab": "The slab has 8 atomic layers, and was built at the bulk's r²SCAN+rVV10 lattice constants. Its lowest two layers are held, as is the underside's ending of H. The top's reconstruction and cover were chosen, and weren't tested against others. For this record DFT relaxed all but the 27 held atoms of the slab's 88 (Si₇₂H₁₆), in a periodic cell of 11.53 by 11.53 Å at 120° (1.15 nm²) that is 30 Å high.", "dft": "Plane-wave PAW DFT in our DFT code, with a cutoff of 510 eV (around which the plane waves fade out), a 2×2 mesh of k-points shifted from Γ by 0.5 and 0.5 of a step, Gaussian smearing of 0.02 eV and a dipole correction. Each gas is one molecule in a box, at the same cutoff. Structures were converged on r²SCAN+rVV10's own forces, to 0.03 eV/Å unless a doubt says otherwise, by our optimiser, in which a learned potential only chooses the next point. Each energy is then a single point with a search for lower electronic states, magnetic ones included. The values in HSE06-D3(BJ), rev-vdW-DF2 and RPBE are such single points on r²SCAN+rVV10's structures, and not those methods' own minima or saddles. RPBE has no dispersion term, so can put a state that dispersion binds, as it does a large adsorbed molecule, far too high.", "search": "Paths were searched with the potential PET-MAD (PET-MAD-S 1.6, learned from r²SCAN without spin), with D3(BJ) added. From 2 choices of reacting atoms it relaxed 110 poses with the bonds half made, tried to climb from 7 of them to saddles, and drove the bonds from 26 other starts, and found 25 paths, repeats included. One of the lowest paths was then tried in DFT. Each saddle has a negative curvature in DFT, and was followed down on both sides. A lower path, or another reaction altogether, may exist. Any barrier between the gas and the path's start wasn't searched for in DFT.", "zero_point_terms": "They are harmonic, from the vibrations of 12 atoms at and around the reacting bonds, with all the others held. Each is for r²SCAN+rVV10's own states, and needn't suit a method whose value is between others."}, "known_errors": ["This sort of step missed our check against measurements. Against 3 measured activation energies of hydrides' and HCl's sticking on Si(001) and Ge(001), with zero-point terms added and the lowest of our mechanisms for each, r²SCAN+rVV10 was off by 0.33 eV on average (98% of their mean size), and too low in each. On the same structures the error was 0.26 eV (77%) in HSE06-D3(BJ), 0.21 eV (62%) in rev-vdW-DF2, 0.19 eV (57%) in RPBE. An apparent activation energy of sticking is only a rough measure of the saddle's energy from the gas.", "In 94 random steps of this kind, a second search with two to four times the tries found a path more than 0.1 eV lower, or one with no barrier, in 6, where barriers averaged 1.0 eV. Six slower ones hadn't ended, and neither search can find a mechanism that wasn't among its routes.", "On our structures, mostly of non-metals, VASP's single points repeated 133 of r²SCAN+rVV10's barriers to 0.008 eV on average (1% of their mean size), and 159 reaction energies to 0.012 eV (1%). A finer k-mesh moved such values by under 0.01 eV on average (under 1%), and by 0.17 eV at most.", "Energies are electronic ones, extrapolated to no smearing, with no zero-point, thermal or entropy terms and no spin–orbit coupling. They hold for this slab and coverage, and the slab's size wasn't varied for this case."], "reacting_bonds": {"site_and_mechanism": "GeCl₃ goes to a surface Si atom and Cl to the other", "bonds_to_form": ["Ge89–Si1", "Cl90–Si5"], "bonds_to_break": ["Ge89–Cl90"]}, "outcome": "One saddle was found on the path.", "values": [{"quantity": "barrier", "definition": "The energy of the saddle less that of the path's start.", "eV": {"r²SCAN+rVV10": 0.09, "HSE06-D3(BJ)": 0.19, "rev-vdW-DF2": -0.09, "RPBE": -0.01}, "agreement": "The slab's 3 methods with dispersion disagree on the sign, and span 0.28 eV.", "zero_point_term_to_add_eV": {"r²SCAN+rVV10": -0.02}}, {"quantity": "saddle's energy from the gas", "definition": "The energy of the saddle less that of the reactants apart. It's negative where the saddle lies below the gas's level.", "eV": {"r²SCAN+rVV10": -0.3, "HSE06-D3(BJ)": -0.38, "rev-vdW-DF2": -0.51, "RPBE": 0.21}, "agreement": "The slab's 3 methods with dispersion agree on the sign, and span 0.21 eV, or 70% of r²SCAN+rVV10's value. RPBE, without dispersion, has the opposite sign to r²SCAN+rVV10.", "zero_point_term_to_add_eV": {"r²SCAN+rVV10": -0.02}}, {"quantity": "reverse barrier", "definition": "The energy of the saddle less that of the path's end.", "eV": {"r²SCAN+rVV10": 2.95, "HSE06-D3(BJ)": 3.15, "rev-vdW-DF2": 2.82, "RPBE": 2.49}, "agreement": "The slab's 3 methods with dispersion span 0.33 eV, or 11% of r²SCAN+rVV10's value.", "zero_point_term_to_add_eV": {"r²SCAN+rVV10": -0.05}}, {"quantity": "largest rise", "definition": "Each method's own largest rise from one state to a later one, between the reactants and the products, among the states that it calculated. In r²SCAN+rVV10 it's from the path's start to the saddle.", "eV": {"r²SCAN+rVV10": 0.09, "HSE06-D3(BJ)": 0.19, "rev-vdW-DF2": 0.0, "RPBE": 0.22}, "agreement": "The slab's 3 methods with dispersion span 0.19 eV.", "zero_point_term_to_add_eV": {"r²SCAN+rVV10": -0.02}}, {"quantity": "adsorption energy", "definition": "The energy of the path's start less that of the reactants apart. It's negative where the gas binds, before it reacts. Only places near the reacting sites were searched.", "eV": {"r²SCAN+rVV10": -0.39, "HSE06-D3(BJ)": -0.57, "rev-vdW-DF2": -0.43, "RPBE": 0.22}, "agreement": "The slab's 3 methods with dispersion agree on the sign, and span 0.18 eV, or 46% of r²SCAN+rVV10's value. RPBE, without dispersion, has the opposite sign to r²SCAN+rVV10.", "zero_point_term_to_add_eV": {"r²SCAN+rVV10": 0.01}}, {"quantity": "reaction energy", "definition": "The energy of the path's end less that of the reactants apart. It's negative where the step releases energy. The product is the minimum in which this path ends, and may not be the lowest.", "eV": {"r²SCAN+rVV10": -3.25, "HSE06-D3(BJ)": -3.52, "rev-vdW-DF2": -3.33, "RPBE": -2.28}, "agreement": "The slab's 3 methods with dispersion agree on the sign, and span 0.27 eV, or 8% of r²SCAN+rVV10's value. RPBE, without dispersion, has the same sign as r²SCAN+rVV10.", "zero_point_term_to_add_eV": {"r²SCAN+rVV10": 0.03}}], "rate_constants": {"about": "log₁₀ of rates in s⁻¹ over one saddle at one site, by harmonic transition-state theory. Each takes its method's energies, and r²SCAN+rVV10's quantum vibrations of the atoms that the zero-point terms cover, with those under 50 cm⁻¹ raised to that. The spread is that of the methods with dispersion. It isn't the whole error, since tunnelling, other paths, anharmonic motion and the other atoms' entropy are left out. None is given where a barrier is too low for the theory, or from a molecule that the method binds by under 3kT. They haven't been checked against measurements, and aren't rates of growth or etching.", "tables": [{"of": "From the gas over the saddle. It's for a free site and an ideal gas at 1 Torr, and holds while adsorbed molecules mostly desorb again. None is given where they would mostly fill the site.", "rates": [{"celsius": 400, "log10_per_second": {"r²SCAN+rVV10": 4.1, "HSE06-D3(BJ)": null, "rev-vdW-DF2": null, "RPBE": 0.2}}, {"celsius": 600, "log10_per_second": {"r²SCAN+rVV10": 3.8, "HSE06-D3(BJ)": 4.2, "rev-vdW-DF2": null, "RPBE": 0.8}}, {"celsius": 800, "log10_per_second": {"r²SCAN+rVV10": 3.6, "HSE06-D3(BJ)": 4.0, "rev-vdW-DF2": null, "RPBE": 1.2}}, {"celsius": 1000, "log10_per_second": {"r²SCAN+rVV10": 3.6, "HSE06-D3(BJ)": 3.9, "rev-vdW-DF2": null, "RPBE": 1.5}}]}, {"of": "From the path's start over the saddle. The molecule can desorb instead, so this doesn't rank gases by how readily they react.", "rates": [{"celsius": 400, "log10_per_second": {"r²SCAN+rVV10": null, "HSE06-D3(BJ)": 11.6, "rev-vdW-DF2": null, "RPBE": null}}, {"celsius": 600, "log10_per_second": {"r²SCAN+rVV10": null, "HSE06-D3(BJ)": 11.9, "rev-vdW-DF2": null, "RPBE": null}}, {"celsius": 800, "log10_per_second": {"r²SCAN+rVV10": null, "HSE06-D3(BJ)": 12.1, "rev-vdW-DF2": null, "RPBE": null}}, {"celsius": 1000, "log10_per_second": {"r²SCAN+rVV10": null, "HSE06-D3(BJ)": 12.3, "rev-vdW-DF2": null, "RPBE": null}}]}, {"of": "Backwards from the path's end over the saddle.", "rates": [{"celsius": 400, "log10_per_second": {"r²SCAN+rVV10": -8.4, "HSE06-D3(BJ)": -9.9, "rev-vdW-DF2": -7.4, "RPBE": -5.0}, "spread_in_decades": 2.5}, {"celsius": 600, "log10_per_second": {"r²SCAN+rVV10": -3.4, "HSE06-D3(BJ)": -4.5, "rev-vdW-DF2": -2.6, "RPBE": -0.7}, "spread_in_decades": 1.9}, {"celsius": 800, "log10_per_second": {"r²SCAN+rVV10": -0.2, "HSE06-D3(BJ)": -1.1, "rev-vdW-DF2": 0.4, "RPBE": 2.0}, "spread_in_decades": 1.5}, {"celsius": 1000, "log10_per_second": {"r²SCAN+rVV10": 2.0, "HSE06-D3(BJ)": 1.2, "rev-vdW-DF2": 2.5, "RPBE": 3.8}, "spread_in_decades": 1.3}]}]}, "notes": ["In the potential, 1 of the 25 paths that were found reached the product with no saddle."], "states": {"about": "All of these are r²SCAN+rVV10's, unless a key names another method. An atom's number is its place in the cell, and a bonded neighbour is any atom within about 1.3 times the sum of the covalent radii, which at a saddle can be a mere contact. Energies count from the surface before the step, with any arriving gas far away. An imaginary wavenumber is from DFT's curvature along a direction that the optimiser's model gave, so its size is a lower limit. Bader's charges are left out where their basins were doubtful, and on a slab with covalent bonds between like atoms, where their signs can mislead. Löwdin's are on another scale, and are too positive by the electrons that their orbitals miss, as their mean shows. Atoms' moments are Hirshfeld's. A slab's gap and edges are those of the whole thin slab at its k-points, surface states and underside included, so they aren't the material's own. Those points omit Γ, so they can overstate even the slab's gap, and serve only to compare states. Where a molecule has no bound empty level, its LUMO is a state of its box. The dipole is the whole cell's, and is positive where its positive end is on top.", "in_order": [{"state": "the surface before the step", "is": "a minimum", "bonded_neighbours_Å": {"Si1": "Si10 2.33, Si14 2.33, Si13 2.33", "Si5": "Si18 2.33, Si14 2.33, Si17 2.33"}, "loewdin_charges_e": {"Si1": 0.03, "Si5": 0.03, "mean of all atoms": 0.04}, "moments_muB": {"cell": 0.0, "Si1": -0.58, "Si5": 0.58}, "gap_eV": {"r²SCAN+rVV10": 1.05, "HSE06-D3(BJ)": 1.42}, "band_edges_from_the_vacuum_eV": {"r²SCAN+rVV10": {"highest_filled": -5.02, "lowest_empty": -3.98}, "HSE06-D3(BJ)": {"highest_filled": -5.24, "lowest_empty": -3.82}}, "dipole_e_Å": -0.02}, {"state": "the arriving gas", "is": "a molecule of GeCl₄", "lengths_Å": {"Ge89–Cl90": 2.11}, "bonded_neighbours_Å": {"Ge89": "Cl90 2.11, Cl91 2.11, Cl92 2.11, Cl93 2.11", "Cl90": "Ge89 2.11"}, "loewdin_charges_e": {"Ge89": 1.06, "Cl90": -0.19, "mean of all atoms": 0.06}, "homo_lumo_gap_eV": {"r²SCAN+rVV10": 5.29, "HSE06-D3(BJ)": 6.33}}, {"state": "the path's start", "is": "a minimum", "energy_eV": -0.39, "lengths_Å": {"Ge89–Si1": 4.12, "Cl90–Si5": 3.4, "Ge89–Cl90": 2.13}, "bonded_neighbours_Å": {"Si1": "Si10 2.32, Si14 2.32, Si13 2.33", "Si5": "Si18 2.32, Si14 2.32, Si17 2.33", "Ge89": "Cl92 2.12, Cl93 2.12, Cl91 2.12, Cl90 2.13", "Cl90": "Ge89 2.13"}, "loewdin_charges_e": {"Si1": 0.02, "Si5": 0.03, "Ge89": 1.03, "Cl90": -0.18, "mean of all atoms": 0.04}, "moments_muB": {"cell": 0.0, "Si1": -0.54, "Si5": 0.53}, "gap_eV": {"r²SCAN+rVV10": 1.01, "HSE06-D3(BJ)": 1.37}, "dipole_e_Å": -0.02}, {"state": "the saddle", "is": "a saddle", "energy_eV": -0.3, "lengths_Å": {"Ge89–Si1": 4.15, "Cl90–Si5": 2.63, "Ge89–Cl90": 2.27}, "angles_deg": {"Cl90–Ge89–Si1": 66, "Ge89–Cl90–Si5": 152}, "imaginary_wavenumber_per_cm": 148, "bonded_neighbours_Å": {"Si1": "Si14 2.32, Si10 2.33, Si13 2.33", "Si5": "Si14 2.32, Si17 2.33, Si18 2.33, Cl90 2.63", "Ge89": "Cl92 2.15, Cl93 2.15, Cl91 2.15, Cl90 2.27", "Cl90": "Ge89 2.27, Si5 2.63"}, "loewdin_charges_e": {"Si1": 0.03, "Si5": 0.13, "Ge89": 0.91, "Cl90": -0.19, "mean of all atoms": 0.04}, "moments_muB": {"cell": 0.0, "Si1": -0.54, "Si5": 0.31, "Ge89": 0.14}, "gap_eV": {"r²SCAN+rVV10": 0.73, "HSE06-D3(BJ)": 1.01}, "dipole_e_Å": -0.3}, {"state": "the path's end", "is": "a minimum", "energy_eV": -3.25, "lengths_Å": {"Ge89–Si1": 2.41, "Cl90–Si5": 2.08, "Ge89–Cl90": 4.11}, "bonded_neighbours_Å": {"Si1": "Si13 2.35, Si14 2.36, Si10 2.36, Ge89 2.41", "Si5": "Cl90 2.08, Si18 2.34, Si14 2.34, Si17 2.35", "Ge89": "Cl92 2.15, Cl91 2.15, Cl93 2.16, Si1 2.41", "Cl90": "Si5 2.08"}, "loewdin_charges_e": {"Si1": 0.04, "Si5": 0.38, "Ge89": 0.77, "Cl90": -0.23, "mean of all atoms": 0.04}, "gap_eV": {"r²SCAN+rVV10": 1.25, "HSE06-D3(BJ)": 1.67}, "dipole_e_Å": -0.52}]}, "structures": {"about": "Positions in Å of the reacting groups and the atoms that hold them, with the vacuum along +z. The slab is periodic in its plane, so two bonded atoms may be printed a cell apart. The minima and saddles are r²SCAN+rVV10's.", "the path's start": "Si1 0.00 2.21 17.59; Si5 1.94 5.56 17.56; Si10 0.01 -0.01 16.91; Si13 -1.93 3.33 16.92; Si14 1.93 3.33 16.92; Si17 0.00 6.66 16.91; Si18 3.87 6.67 16.89; Ge89 0.27 2.71 21.67; Cl90 1.12 4.36 20.63; Cl91 1.28 0.93 21.11; Cl92 0.44 3.00 23.76; Cl93 -1.78 2.54 21.14", "the saddle": "Si1 0.01 2.22 17.59; Si5 1.92 5.54 17.54; Si10 0.01 -0.01 16.91; Si13 -1.92 3.33 16.92; Si14 1.93 3.31 16.88; Si17 -0.01 6.67 16.90; Si18 3.87 6.67 16.92; Ge89 0.53 3.38 21.54; Cl90 1.38 4.83 20.01; Cl91 1.45 1.47 21.18; Cl92 0.83 3.94 23.59; Cl93 -1.58 3.15 21.17", "the path's end": "Si1 -0.02 2.22 17.66; Si5 1.95 5.56 17.62; Si10 -0.01 -0.02 16.94; Si13 -1.95 3.35 16.93; Si14 1.94 3.32 16.93; Si17 0.00 6.66 16.91; Si18 3.86 6.64 16.82; Ge89 -0.10 2.18 20.07; Cl90 2.11 5.63 19.69; Cl91 1.78 1.61 20.95; Cl92 -0.70 4.00 21.05; Cl93 -1.53 0.75 20.81"}, "run_times": ["relaxations with the learned potential PET-MAD and D3(BJ) (88 atoms): 55 s on 8 vCPUs (AMD EPYC).", "r²SCAN+rVV10 relaxation in our DFT code, with the learned potential PET-MAD choosing the steps, 6 runs (88 to 93 atoms): 64 to 383 s each on 16 vCPUs (AMD EPYC, Intel Xeon).", "r²SCAN+rVV10 single point in our DFT code, with a search for lower electronic states, 9 runs (88 to 93 atoms): 147 to 967 s each on 16 vCPUs (AMD EPYC, Intel Xeon).", "search for the step's paths with the learned potential PET-MAD and D3(BJ) (93 atoms): 2,565 s on 16 vCPUs (AMD EPYC).", "r²SCAN+rVV10 relaxation of a molecule in our DFT code, with the learned potential PET-MAD choosing the steps (5 atoms): 18 s on 8 vCPUs (AMD EPYC).", "r²SCAN+rVV10 single point of a molecule in our DFT code, with a search for lower electronic states (5 atoms): 20 s on 8 vCPUs (AMD EPYC).", "r²SCAN+rVV10 search for saddles and their ends in our DFT code, with the learned potential PET-MAD choosing the steps (93 atoms): 4,192 s on 16 vCPUs (Intel Xeon).", "rev-vdW-DF2 single point of a molecule in our DFT code, with a search for lower electronic states (5 atoms): 14 s on 8 vCPUs (AMD EPYC).", "RPBE single point of a molecule in our DFT code, with a search for lower electronic states (5 atoms): 8 s on 8 vCPUs (AMD EPYC).", "HSE06-D3(BJ) single point of a molecule in our DFT code, with a search for lower electronic states (5 atoms): 18 s on 8 vCPUs (AMD EPYC).", "rev-vdW-DF2 single point in our DFT code, with a search for lower electronic states (88 atoms): 106 s on 16 vCPUs (AMD EPYC).", "RPBE single point in our DFT code, with a search for lower electronic states (88 atoms): 96 s on 16 vCPUs (AMD EPYC).", "HSE06-D3(BJ) single point in our DFT code, with a search for lower electronic states (88 atoms): 16 s on one H200.", "rev-vdW-DF2 single points on 3 structures in our DFT code, with a search for lower electronic states (93 atoms): 184 s on 16 vCPUs (AMD EPYC).", "RPBE single points on 3 structures in our DFT code, with a search for lower electronic states (93 atoms): 284 s on 16 vCPUs (AMD EPYC).", "HSE06-D3(BJ) single points on 3 structures in our DFT code, with a search for lower electronic states (93 atoms): 53 s on one H100.", "r²SCAN+rVV10 force constants by finite differences in our DFT code, 4 runs (88 to 93 atoms): 1,219 to 6,507 s each on 16 vCPUs (AMD EPYC, Intel Xeon).", "r²SCAN+rVV10 force constants by finite differences in our DFT code (5 atoms): 67 s on 8 vCPUs (AMD EPYC)."]}